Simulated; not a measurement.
{"formula": "Ba2Ag3Ga5", "space_group": "P-4m2", "property": "Bader charges", "method": {"name": "r²SCAN, with Bader's analysis of the density", "program": "our DFT code", "known_error": "In our tests on over 100 crystals, our DFT code's and VASP's mean charges of an element differed by 0.01 e in the median, and by about 0.3 e at most, in perchlorates, where our DFT code's match a calculation with all the electrons."}, "notes": ["Sites are numbered by element in the order of the structure's list, and are given only where an element's atoms differ by 0.05 e or more.", "A Bader charge is not an oxidation state: in a salt it's usually smaller, and in an alloy it also counts how the atoms share the space.", "Our own script averages the atoms' charges, and gives any maximum of the density on a bond between two like atoms of a non-metal or metalloid to those atoms.", "Electrons between the atoms, as in an electride, count as an atom's unless the density has a maximum there."], "values": {"mean_charges_e": {"Ba": 1.26, "Ag": -0.43, "Ga": -0.25}, "charges_of_unlike_sites_e": {"Ag1": -0.25, "Ag2": -0.52, "Ga1": -0.05, "Ga2": -0.24, "Ga3": -0.26, "Ga4": -0.34}, "mean_basin_volumes_Å3": {"Ba": 26.6, "Ag": 23.6, "Ga": 21.7}}, "structure": {"cell": {"a": 4.568, "c": 11.148}, "sites": [["Ba", "2g", 0, 0.5, 0.2563], ["Ag", "1a", 0, 0, 0], ["Ag", "2g", 0, 0.5, 0.8647], ["Ga", "1b", 0.5, 0.5, 0], ["Ga", "1c", 0.5, 0.5, 0.5], ["Ga", "1d", 0, 0, 0.5], ["Ga", "2g", 0, 0.5, 0.6264]], "relaxed_in": "r²SCAN", "starting_structure": "a calculated one from the Alexandria database"}, "ground_state": {"method": "r²SCAN", "program": "our DFT code", "energy_above_hull_meV_per_atom": 34, "magnetic_order": "none"}, "run_times": {"this_property": ["Our DFT code, r²SCAN single point with Bader charges (10 atoms, 384 k-points): 54 s on 4 vCPUs (Intel Xeon)."]}}